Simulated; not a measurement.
{"formula": "Hf2Al4C5", "space_group": "R-3m", "property": "surface energy and work function", "of": {"face": "(1 0 -1 1)", "terminations": ["Al, with C at 0.15 Å, Al at 0.29 Å, C at 0.54 Å and Al at 0.80 Å beneath it as cut", "C, with Hf at 0.28 Å beneath it as cut"]}, "method": {"name": "r²SCAN on a slab", "program": "dft", "known_error": "In our r²SCAN tests, work functions were 0.2 eV too low on average and up to 0.7 (37 faces of 16 crystals), and five elements' mean surface energies within 21% of measurement; compounds' are untested."}, "notes": ["The surface stress is rough: in our test on one face of a metal, it went from 0.8 to 1.9 N/m with the mesh and the thickness.", "The cut breaks 11.0 Al–C (1.95 to 2.12 Å) and 11.0 Hf–C (2.34 to 2.36 Å) bonds per nm², for the two new faces together.", "The slab's two sides differ, so its energy and stress are their means, and any pair of numbers is in the order of the terminations.", "The slab is bare and stoichiometric. A learned potential (PET-OMat) chose its cut and starting positions, from which r²SCAN relaxed it, with its middle held. A reconstruction may have been missed, and no other thickness was tried.", "The values leave out spin–orbit coupling."], "values": {"mean_surface_energy_J_per_m2": 3.0, "work_function_eV": [4.79, 4.34], "mean_tensile_surface_stress_averaged_over_directions_N_per_m": -0.9, "outer_atoms_move_out_from_slab_middle_A": [{"Al": -0.09}, {"C": -0.22}]}, "structure": {"cell": {"a": 3.32, "c": 40.822}, "sites": [["Hf", "6c", 0, 0, 0.366], ["Al", "6c", 0, 0, 0.0887], ["Al", "6c", 0, 0, 0.1892], ["C", "3a", 0, 0, 0], ["C", "6c", 0, 0, 0.136], ["C", "6c", 0, 0, 0.2671]], "relaxed_in": "r²SCAN", "starting_structure": "a calculated one from the Materials Project", "slab": {"atoms": 44, "thickness_A": 11.5, "surface_cell": {"a": 3.32, "b": 13.74, "gamma": 96.9}}}, "ground_state": {"method": "r²SCAN", "program": "dft", "energy_above_hull_meV_per_atom": 19, "magnetic_order": "none"}, "notes_on_the_results": {"notes": ["Another cut of this face gives 2.98 J/m², as the mean of its two sides."]}, "run_times": {"this_property": ["The learned potential PET-OMat, first guess at the structure, which DFT may not use (11 atoms): 10 s on 4 vCPUs (Intel Xeon).", "The learned potential PET-OMat, screening and relaxations of candidate slabs, 3 runs (at most 112 atoms): from 71 s (1 face) to 4.4 min (13 faces) on 16 vCPUs (AMD EPYC), summing to 8.3 min.", "r²SCAN relaxation in a fixed cell, 4 runs (cell with vacuum): from 8 s (11 atoms, 121 k-points, 3 steps) to 3.1 min (88 atoms, 18 k-points, 7 steps) on 16 vCPUs (AMD EPYC), summing to 5.8 min.", "r²SCAN single point (11 atoms, 289 k-points, cell with vacuum): 15 s on 4 vCPUs (AMD EPYC).", "r²SCAN single point, 7 runs: from 18 s (11 atoms, 1,445 k-points) to 3.4 min (88 atoms, 36 k-points, cell with vacuum) on 16 vCPUs (AMD EPYC), summing to 8.5 min.", "Together these used 6.0 vCPU-hours.", "These runs were for 4 cuts of its faces together."]}}